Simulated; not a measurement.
{"formula": "MnV3O9", "space_group": "C2/c", "property": "altermagnetism and spin splitting", "method": {"name": "r²SCAN+U (U = 1.7 eV on Mn and 1 eV on V)", "program": "dft", "known_error": "Its classing of a given order agreed with a second analysis for all 137 antiferromagnets in our tests, so it is as sure as the calculated order and structure."}, "notes": ["In the calculated order, spins are opposed in all of the Mn–Mn pairs at 5.60 Å and in none at 6.15 Å. The real crystal's pattern can be another.", "The remaining notes are on the crystal's structure and ground state.", "In our tests on oxides, the gap in r²SCAN with a U missed measured ones by 0.5 eV on average, and was about as often too wide as too narrow.", "r²SCAN+U can choose the wrong magnetic order, or give one to a crystal that really has none."], "values": {"is_altermagnet": false, "largest_spin_moment_within_a_sphere_μB": 3.29, "best_other_order_less_best_altermagnet_meV_per_magnetic_atom": -8.6}, "structure": {"cell": {"a": 14.047, "b": 6.94, "c": 10.158, "beta": 127.87}, "sites": [["Mn", "4c", 0.25, 0.25, 0], ["V", "4e", 0, 0.4785, 0.25], ["V", "8f", 0.1234, 0.0982, 0.1901], ["O", "4a", 0, 0, 0], ["O", "8f", 0.0742, 0.3299, 0.2011], ["O", "8f", 0.103, 0.3851, 0.9133], ["O", "8f", 0.1595, 0.0418, 0.8504], ["O", "8f", 0.237, 0.1235, 0.1865]], "relaxed_in": "r²SCAN+U (U = 1.7 eV on Mn and 1 eV on V)", "starting_structure": "a calculated one from the Alexandria database"}, "ground_state": {"method": "r²SCAN+U", "program": "dft", "energy_above_hull_meV_per_atom": 10, "magnetic_order": "antiferromagnetic"}, "notes_on_the_results": {"notes": ["It isn't an altermagnet, since a translation takes one spin's atoms to the other's, which makes the two spins' bands the same at every k-point. Of the orders that were searched, the best altermagnet lies 8.6 meV per Mn higher. That compares the best order of each sort on the structure and k-points of the search's rougher runs, and so leaves out what each gains by relaxing."]}}